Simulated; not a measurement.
{"material": "amorphous Hf₅₂Sc₄₈ oxynitride with 50% N", "nominal_atomic_percent": {"Hf": 21.59, "N": 29.24, "O": 29.24, "Sc": 19.93}, "how_its_cells_were_made": "The learned potential PET-MAD-S 1.6 cooled 6 melts of about 100 atoms (starting temperature 4300 to 4500 K) at 96 to 290 K/ps, with its pressure corrected to DFT's, to 45% of their starting temperature, and then to 300 K in a few ps. VASP, in r²SCAN+rVV10 without spin, then relaxed each glass's atoms and volume at 0 K. Springs kept the hot anions from pairing. So fast a quench leaves more disorder than a real glass has, and the composition may really crystallise or unmix.", "cell": "Number 1 of 6. One cell's values scatter about the glass's.", "atoms_in_the_cell": {"Hf": 22, "N": 30, "O": 29, "Sc": 20}, "structure": {"method": "A learned potential's quench, last relaxed in r²SCAN+rVV10 by our DFT code.", "cubic_cell_side_angstrom": 10.869, "positions_angstrom": {"Hf": [[10.55, 1.8, 4.87], [5.76, 2.02, 4.38], [1.0, 6.02, 9.62], [6.36, 10.27, 2.62], [6.06, 2.27, 9.86], [0.06, 7.33, 6.29], [0.43, 5.01, 3.48], [2.83, 10.84, 4.14], [3.45, 5.38, 1.72], [6.17, 9.88, 10.33], [2.95, 3.4, 4.23], [5.48, 5.35, 4.61], [8.55, 8.86, 1.15], [0.33, 4.07, 6.7], [3.15, 0.22, 9.9], [5.27, 10.86, 7.46], [0.89, 8.39, 1.07], [8.34, 4.3, 9.49], [4.49, 8.58, 5.54], [7.69, 9.85, 5.49], [10.26, 10.1, 3.57], [1.05, 0.48, 1.43]], "N": [[8.85, 8.39, 6.58], [8.3, 9.34, 3.4], [3.83, 1.93, 5.33], [3.64, 10.2, 6.37], [10.34, 1.26, 2.93], [9.49, 3.05, 6.47], [10.52, 7.3, 10.58], [6.52, 0.84, 6.06], [1.4, 9.77, 2.92], [2.65, 7.18, 8.99], [9.27, 0.28, 5.57], [0.96, 3.48, 4.87], [8.16, 9.11, 9.93], [6.47, 3.71, 5.33], [6.92, 3.29, 8.19], [4.6, 3.53, 3.01], [1.64, 0.09, 8.41], [10.27, 9.82, 1.36], [2.16, 9.76, 0.23], [1.09, 0.43, 5.44], [10.15, 5.7, 5.18], [6.12, 8.74, 1.16], [4.48, 9.52, 9.23], [7.9, 2.55, 10.73], [7.3, 6.33, 5.04], [4.29, 1.69, 8.4], [1.55, 2.97, 7.95], [2.14, 1.84, 10.85], [10.34, 4.47, 10.09], [2.22, 7.67, 6.04]], "O": [[4.71, 0.53, 3.06], [8.32, 5.93, 7.97], [10.02, 4.12, 2.1], [2.15, 4.78, 10.73], [2.39, 5.81, 3.65], [10.4, 1.5, 0.23], [6.19, 9.06, 6.88], [0.04, 6.77, 2.48], [8.27, 6.96, 2.04], [5.02, 6.73, 6.31], [4.65, 6.22, 0.23], [10.76, 8.36, 4.59], [6.91, 0.51, 8.97], [5.14, 6.16, 2.78], [0.22, 8.6, 7.94], [0.71, 5.83, 7.63], [7.72, 5.59, 10.83], [2.53, 7.18, 1.38], [3.78, 4.64, 5.64], [2.38, 1.46, 2.77], [4.65, 3.3, 0.07], [5.96, 9.38, 4.37], [4.13, 4.59, 8.25], [9.69, 0.79, 8.37], [7.74, 0.0, 1.02], [5.09, 0.67, 0.23], [7.2, 1.41, 3.08], [3.56, 8.88, 3.84], [1.88, 3.97, 2.21]], "Sc": [[3.67, 7.92, 10.59], [0.66, 3.44, 0.68], [4.03, 2.02, 1.59], [2.33, 8.93, 7.86], [8.76, 0.51, 10.15], [1.89, 7.81, 3.87], [9.29, 7.9, 8.86], [0.54, 1.66, 9.17], [8.09, 1.67, 7.17], [7.09, 7.21, 6.88], [9.55, 5.8, 0.94], [5.06, 3.3, 7.04], [10.61, 10.42, 6.99], [6.31, 6.62, 1.22], [8.68, 1.97, 1.8], [3.25, 6.04, 7.18], [3.16, 3.41, 9.49], [2.5, 1.32, 6.89], [8.19, 4.65, 6.08], [8.87, 7.2, 4.03]]}}, "density": {"method": "The volume that VASP's r²SCAN+rVV10 gave after the learned potential's quench.", "known_error": "It was 4% from the measured density (root mean square) in 45 oxide glasses and dense films.", "g_per_cm3": 7.39}, "thermal_conductivity": {"method": "Calculated by the harmonic theory of Allen and Feldman, in r²SCAN+rVV10 without spin, by our plane-wave PAW DFT code. That relaxed the cell's atoms again at its volume, to 0.003 eV/Å, and found its force constants by perturbation theory, at 500 eV and Γ. They were interpolated to 4×4×4 wavevectors, with the long-ranged forces of the Born charges. A mode's diffusivity sums its couplings to the others by the heat flux, and we gave that sum's delta function a Gaussian's standard deviation of 1.2 meV, which is four spacings of the lower half of the modes. The modes have Bose–Einstein statistics, and the structure is frozen at every temperature. Anharmonicity, the long free paths of sound waves, any electrons' heat and a film's interfaces are left out.", "known_error": "It usually reads low, and it failed its check on films. For about 55 bulk oxide glasses at room temperature, it gave a median 0.8 of the measured value, and 0.65 to 1.1 for eight in ten. About a quarter of those were measured as diffusivities, which we multiplied by our own heat capacities. For 19 oxide and nitride films the median was 0.8 too, but that range was 0.5 to 1.6, and it predicted the changes between one laboratory's films no better than assuming none. In–Zn and In–Ga–Zn oxides read 0.45 to 0.75, and no oxide of Hf or Zr could be checked. Other temperatures are nearly unchecked, and the cold values can be much lower still, as Si₃N₄'s was at 100 K.", "at_300_k_w_per_m_k": 0.838, "along_x_y_and_z_at_300_k_w_per_m_k": [0.858, 0.828, 0.828], "by_temperature_w_per_m_k": {"100 K": 0.388, "150 K": 0.554, "200 K": 0.681, "250 K": 0.773, "300 K": 0.838, "400 K": 0.918, "500 K": 0.963, "600 K": 0.989}}, "dielectric_response": {"method": "Perturbation theory in r²SCAN+rVV10 by our DFT code, on a shifted 2×2×2 mesh, with the ions' part from the harmonic modes at Γ. One soft mode can dominate that part in a cell.", "known_error": "These weren't themselves checked against measurements. In 356 oxide cells both constants were a median 2% above those of a method in VASP, whose static constant erred by about 25% against measured oxides. That one was 1.6 to 1.8 times too high for five of nine films with much La or Zr, and only 0.4 to 0.6 of the four highest measured constants, those of Nb₂O₅, SrTa₂O₆, LaLuO₃ and a bismuth borate.", "electronic_dielectric_constant": 6.11, "static_dielectric_constant": 27.6, "mean_born_charges_e": {"Hf": 4.76, "N": -3.36, "O": -2.69, "Sc": 3.7}}, "notes_on_the_results": {"remarks": ["3 of the 6 melts showed Bragg peaks at first, and ended amorphous only when cooled again, faster."]}, "run_times": ["r²SCAN+rVV10 relaxation, perturbation theory with a field and Allen–Feldman sums in our DFT code (101 atoms): 778 s on 16 vCPUs (AMD EPYC)."]}